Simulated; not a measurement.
{"formula": "CoIr6Zn", "space_group": "C2/m", "property": "magnetic ground state among collinear orders", "method": {"name": "r²SCAN", "program": "dft", "known_error": "On metals of V to Ni other than oxides and halides in our tests, it told rightly whether a magnet has a net moment or is an antiferromagnet in 82 of 96, made strong magnets' net moments 14% too large on average, and gave moments to 13 of 22 that have no magnetic order. Its competing phases and elements may have used any of our builds. Put on one zero, their energies agreed within 0.13 meV per atom in nine of ten, but about one magnetic run in fifty ended in another state."}, "notes": ["The moments are spins alone, and a site's is that within a sphere whose radius is about 0.4 of its atom's shortest bond.", "A label such as Ir2 counts that element's sites, in the structure's order.", "The values with spin–orbit coupling rest on a further run, with no atom moved and the spins started along c. All the others leave it out.", "r²SCAN puts the magnetic metals Cr, Fe and Co too low in energy beside many of their compounds, so one that has been made can seem unstable, most of all where that element is among its competing phases.", "Plain r²SCAN's moments in the antiferromagnetic metals that we tested were about right where the measured ones are large, but 1 to 2 μB too high where those are about 2 μB or less. Plain r²SCAN also gives moments, small or large, to many metals that have no magnetic order."], "caution": "Some of these results are doubtful; see the notes after them.", "structure": {"cell": {"a": 8.469, "b": 3.81, "c": 7.644, "beta": 116.86}, "sites": [["Co", "2a", 0, 0, 0], ["Ir", "4i", 0.2484, 0, 0.373], ["Ir", "4i", 0.2517, 0, 0.8771], ["Ir", "4i", 0.4996, 0, 0.7551], ["Zn", "2c", 0, 0, 0.5]], "relaxed_in": "r²SCAN", "starting_structure": "a calculated one from the Alexandria database"}, "values": {"magnetic_order": "antiferromagnetic", "kind_of_order_is_decided_in_this_method": false, "net_moment_μB_per_formula_unit": 0.0, "site_moments_μB": {"Co": [1.99, -1.99], "Ir2": [0.18, -0.18], "Ir3": [0.08, -0.08]}, "with_spin_orbit": {"sizes_of_spin_moments_μB": {"Co": 1.98, "Ir": {"from": 0.03, "to": 0.17}}}, "without_it_on_the_same_k_points": {"sizes_of_spin_moments_μB": {"Co": 1.99, "Ir": {"from": 0.03, "to": 0.18}}}, "list_of_orders": [{"order": "parallel spins", "energy_meV_per_magnetic_atom": 0}, {"order": "the ground state's order (spins opposed in none of the Co–Co pairs at 3.81 Å, none at 4.64 Å and half at 7.12 Å)", "energy_meV_per_magnetic_atom": 0.1}, {"order": "spins opposed in none of the Co–Co pairs at 3.81 Å, half at 4.64 Å and 1/4 at 7.12 Å", "energy_meV_per_magnetic_atom": 13.1}, {"order": "spins opposed in none of the Co–Co pairs at 3.81 Å, all at 4.64 Å and all at 7.12 Å", "energy_meV_per_magnetic_atom": 41}, {"order": "spins opposed in all of the Co–Co pairs at 3.81 Å, half at 4.64 Å and half at 7.12 Å", "energy_meV_per_magnetic_atom": 58}]}, "ground_state": {"method": "r²SCAN", "program": "dft", "energy_above_hull_meV_per_atom": 21}, "notes_on_the_results": {"notes": ["By their coarse meshes of k-points, the list's energies can be several meV off.", "The magnetic order is undecided, since the lowest states are too close to rank with confidence. One of them has a net moment of 2.5 μB per formula unit, and the values are for another. Spins are parallel out to 4.64 Å, and opposed in half of the Co–Co pairs at 7.12 Å and in none at 7.62 Å. The spins form alternating (001) layers, 6.8 Å apart.", "This is the lowest state found from eight collinear starts. The list's distances and energies, per Co, are from rougher runs with fewer k-points, on the structure relaxed from parallel spins. With the full k-points, and relaxed only where that promised a gain, this state lies 0.8 meV per Co below parallel spins. Relaxing this order promised next to no gain, so its structure is the one to which the parallel start relaxed. The list leaves out further states, from +41 up."]}}